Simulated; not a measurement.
{"formula": "La6Ir3Cu", "space_group": "P2_1/m", "property": "relaxed structure and formation energy", "method": {"name": "r²SCAN", "program": "our DFT code", "known_error": "On alloys and other crystals with few anions or none in our tests, it missed measured formation enthalpies by 0.05 eV per atom and volumes by 1.5% on average. Its competing phases and elements may have used any of our builds. Put on one zero, their energies agreed within 0.13 meV per atom in nine of ten, but about one magnetic run in fifty ended in another state."}, "notes": ["A learned potential took the relaxation's first steps, and DFT finished it. No distortion of lower symmetry was looked for, except any that an order of spins or orbitals brings, so the crystal may be unstable against one.", "The values with spin–orbit coupling rest on a further run, with no atom moved. All the others leave it out. In our tests on six compounds, our DFT code and VASP differed by 0.01 eV per atom on average in the coupling's effect on the formation energy.", "The hull is built from a list of measured and predicted phases of these elements, in the same method. Most of those were relaxed by a learned potential and then loosely by DFT, which in a few left the potential's cell as it was.", "In our tests the cohesive energies of 22 transition metals missed by 0.4 eV per atom on average, and a compound carries its elements' errors in proportion.", "The states at the Fermi level are averaged over about 0.1 eV.", "A label such as La1 counts that element's sites, in the structure's order.", "The formation energy is relative to double hcp La, fcc Ir and fcc Cu.", "Our list of phases has no other structure of this formula, so none was compared."], "structure": {"cell": {"a": 12.13, "b": 4.251, "c": 12.285, "beta": 110.34}, "sites": [["La", "2e", 0.0486, 0.25, 0.3864], ["La", "2e", 0.2372, 0.25, 0.7766], ["La", "2e", 0.4075, 0.25, 0.5684], ["La", "2e", 0.4421, 0.25, 0.1023], ["La", "2e", 0.74, 0.25, 0.7314], ["La", "2e", 0.9054, 0.25, 0.0569], ["Ir", "2e", -0.0029, 0.25, 0.7864], ["Ir", "2e", 0.4215, 0.25, 0.3385], ["Ir", "2e", 0.6696, 0.25, 0.0571], ["Cu", "2e", 0.8007, 0.25, 0.4386]], "relaxed_in": "r²SCAN", "before_relaxation": {"source": "a calculated one from the Alexandria database", "space_group": "P2_1/m", "cell": {"a": 12.156, "b": 4.259, "c": 12.465, "beta": 110.94}, "sites": [["La", "2e", 0.0468, 0.25, 0.3906], ["La", "2e", 0.2407, 0.25, 0.7758], ["La", "2e", 0.4086, 0.25, 0.5662], ["La", "2e", 0.4412, 0.25, 0.1033], ["La", "2e", 0.7447, 0.25, 0.7308], ["La", "2e", 0.905, 0.25, 0.0618], ["Ir", "2e", 0.0001, 0.25, 0.7779], ["Ir", "2e", 0.4207, 0.25, 0.3382], ["Ir", "2e", 0.668, 0.25, 0.0585], ["Cu", "2e", 0.797, 0.25, 0.4356]]}}, "values": {"formation_energy_eV_per_atom": -0.6, "energy_above_hull_meV_per_atom": 28, "cohesive_energy_eV_per_atom": 5.49, "band_gap_eV": 0.0, "states_at_fermi_level_per_eV_per_atom": 0.62, "unenhanced_sommerfeld_coefficient_mJ_per_K2_per_mol_of_atoms": 1.45, "density_g_per_cm3": 8.24, "volume_Å3_per_atom": 29.7, "magnetic_order": "none", "formation_energy_with_spin_orbit_eV_per_atom": -0.576, "band_gap_with_spin_orbit_eV": 0.0, "states_at_fermi_level_with_spin_orbit_per_eV_per_atom": 0.63, "dimensions_of_bonding": 3, "is_polar": false, "nearest_neighbours_Å": {"La–Ir": 2.81, "La–Cu": 3.12}, "neighbours": {"La1": "2 Ir at 2.92 Å, 3 Cu (2 at 3.12 and 1 at 3.29 Å) and 7 La (1 at 3.81, 4 at 3.97 and 2 at 4.00 Å)", "La2": "3 Ir (2 at 2.89 and 1 at 2.96 Å), 2 Cu at 3.30 Å and 6 La at 3.76 to 3.97 Å", "La3": "3 Ir (1 at 2.89 and 2 at 2.91 Å), 2 Cu at 3.28 Å and 4 La (1 at 3.81, 1 at 3.83 and 2 at 3.87 Å)", "La4": "4 Ir (2 at 2.89 and 2 at 3.00 Å) and 3 La at 3.91 Å", "La5": "3 Ir (2 at 2.81 and 1 at 2.95 Å), 8 La at 3.80 to 4.09 Å and 1 Cu at 3.91 Å", "La6": "3 Ir (2 at 2.84 and 1 at 2.86 Å) and 6 La at 3.74 to 3.81 Å", "Ir1, Ir2 and Ir3": "6 La at 2.81 to 3.00 Å [octahedron, angles 81 to 108°]", "Cu": "8 La (7 at 3.12 to 3.30 and 1 at 3.91 Å)"}, "lowest_mixture_of_other_formulas": [{"formula": "La2Ir", "space_group": "Pnma", "share_of_atoms": 0.45, "formation_energy_eV_per_atom": -0.685, "structure_is_from": "Alexandria"}, {"formula": "La5Ir3", "space_group": "P4/ncc", "share_of_atoms": 0.4, "formation_energy_eV_per_atom": -0.729, "structure_is_from": "the Materials Project"}, {"formula": "LaCu2", "space_group": "P6/mmm", "share_of_atoms": 0.15, "formation_energy_eV_per_atom": -0.195, "structure_is_from": "the Materials Project"}], "energy_above_that_mixture_meV_per_atom": 28}, "notes_on_the_results": {"notes": ["No lower state came from starting with parallel or opposed spins."]}, "run_times": {"relaxation_and_ground_state": ["The learned potential PET-MAD, first guess at the structure, which DFT may not use (20 atoms): 12 s on 4 vCPUs (Intel Xeon).", "Our DFT code, r²SCAN single point (20 atoms, 18 k-points, spin-polarised): 2.9 min on 4 vCPUs (Intel Xeon).", "Our DFT code, r²SCAN single point, 14 runs (20 atoms): from 17 s (56 k-points, light settings) to 75 s (56 k-points, spin-polarised, light settings) on 16 vCPUs, summing to 10 min.", "Our DFT code, r²SCAN relaxation (20 atoms, 81 k-points, 7 steps): 99 s on 16 vCPUs (Intel Xeon).", "Our DFT code, r²SCAN single point with band energies (20 atoms, 84 k-points, bands at 148 k-points): 90 s on 16 vCPUs (Intel Xeon).", "Our DFT code, r²SCAN single point with density of states (20 atoms, 48 k-points, 384-point k-mesh for the density of states): 1.7 min on 16 vCPUs (Intel Xeon).", "Our DFT code, r²SCAN+SOC single point with density of states (20 atoms, 48 k-points, 384-point k-mesh for the density of states): 5.7 min on 16 vCPUs (Intel Xeon).", "Together these used 5.8 vCPU-hours."]}}